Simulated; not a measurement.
{"series": "Ta(N(CH3)2)2* → Ta(N(CH3)2)* + N(CH3)2*, on the clean faces of conductors", "what_changes": "the face", "about": "These values are gathered from the members' own records, and the series may have further members that aren't given here. A pair of members is compared in the methods that have both. The methods disagree on it if two put it in opposite orders, each by more than any stated margin, and it's otherwise too close to tell if one is within that margin. Signs are counted likewise. A percentage is null where the mean size is within the margin. Agreement between methods doesn't show that they're right.", "quantities": [{"quantity": "the reaction's energy, in eV", "methods_and_checks": ["Plane-wave PAW DFT. rev-vdW-DF2 made the structures and vibrations, from starts that learned potentials proposed, and r²SCAN+rVV10, optB88-vdW and RPBE are single points on those structures. optB88-vdW is close kin to rev-vdW-DF2, so their agreement shows little, and RPBE has no dispersion, so it binds large fragments too weakly. A star marks what is adsorbed. Each fragment is alone in its cell on a clean face, where a film that grows is crowded and rough. Energies are electronic, with no zero-point energy unless they say so. Against 9 binding energies of H, O and small molecules on Ru, Rh and Ir, derived from measurements, the mean absolute error was 0.33 eV (29% of the mean size) in rev-vdW-DF2, 0.49 (43%) in r²SCAN+rVV10, 0.33 (29%) in optB88-vdW and 0.29 (25%) in RPBE. In rev-vdW-DF2, all of them were too strong. RPBE's error is mostly that of NH₃ and two alkanes, which it binds too weakly or not at all. In rev-vdW-DF2, 7 differences between them of over 0.2 eV (0.61 on average) were 25% off, and 100% had the right sign. So rev-vdW-DF2 missed our pass mark (0.2 eV and 25%, with differences under 50% off and 85% right in sign). Trends between faces are barely tested. No measured case had a halogen, a precursor or a large ligand, or was on Mo or a compound. In all 26 whole reactions that were checked against tabulated enthalpies (of metal halides, carbonyls and RuO₄), all four methods put the way from the gaseous precursor to the film too far uphill, by a mean 1.6 to 1.9 eV a molecule (47% to 57% of the mean size). Their spread doesn't show this error, and how it's shared among the steps is unknown."], "members": [{"member": "Al₃Ta(110)", "rev-vdW-DF2": 0.36, "r²SCAN+rVV10": 0.34, "optB88-vdW": 0.32, "RPBE": -0.14}, {"member": "TaSi₂(10-12)", "rev-vdW-DF2": -0.07, "r²SCAN+rVV10": -0.13, "optB88-vdW": -0.02, "RPBE": -0.04}, {"member": "ε-TaN(10-11)", "rev-vdW-DF2": 0.16, "r²SCAN+rVV10": 0.2, "optB88-vdW": 0.12, "RPBE": -0.13}], "agreement": {"margin": 0.05, "all methods but RPBE": {"on_each_member's_sign": {"agree": 2, "disagree": 0, "too_close_to_tell": 1}, "on_each_pair's_order": {"agree": 3, "disagree": 0}}, "all methods": {"on_each_member's_sign": {"agree": 0, "disagree": 2, "too_close_to_tell": 1}, "on_each_pair's_order": {"agree": 0, "disagree": 2, "too_close_to_tell": 1}}, "r²SCAN+rVV10 against rev-vdW-DF2": {"on_each_member's_sign": {"agree": 3, "disagree": 0}, "on_each_pair's_order": {"agree": 3, "disagree": 0}, "mean_difference": -0.0133, "mean_absolute_difference_as_percent_of_the_mean_size": 20.3, "mean_absolute_difference_in_changes_between_members_as_percent_of_their_mean_size": 23.3}, "optB88-vdW against rev-vdW-DF2": {"on_each_member's_sign": {"agree": 2, "disagree": 0, "too_close_to_tell": 1}, "on_each_pair's_order": {"agree": 3, "disagree": 0}, "mean_difference": -0.01, "mean_absolute_difference_as_percent_of_the_mean_size": 22.0, "mean_absolute_difference_in_changes_between_members_as_percent_of_their_mean_size": 20.9}, "RPBE against rev-vdW-DF2": {"on_each_member's_sign": {"agree": 0, "disagree": 2, "too_close_to_tell": 1}, "on_each_pair's_order": {"agree": 0, "disagree": 2, "too_close_to_tell": 1}, "mean_difference": -0.253, "mean_absolute_difference_as_percent_of_the_mean_size": 139.0, "mean_absolute_difference_in_changes_between_members_as_percent_of_their_mean_size": 123.3}}}, {"quantity": "the barrier, as the rise from the reactants to the highest of them, the top and the products, in eV", "methods_and_checks": ["Plane-wave PAW DFT. rev-vdW-DF2 made the structures and vibrations, from starts that learned potentials proposed, and r²SCAN+rVV10, optB88-vdW and RPBE are single points on those structures. optB88-vdW is close kin to rev-vdW-DF2, so their agreement shows little, and RPBE has no dispersion, so it binds large fragments too weakly. A star marks what is adsorbed. Each fragment is alone in its cell on a clean face, where a film that grows is crowded and rough. Energies are electronic, with no zero-point energy unless they say so. Against 15 barriers of small molecules on Ru, Rh, Ir and NiAl, derived from measurements (three are those of functionals that match molecular beams, one of them RPBE), the mean absolute error was 0.41 eV (46% of the mean size) in rev-vdW-DF2, 0.50 (55%) in r²SCAN+rVV10, 0.35 (39%) in optB88-vdW and 0.16 (18%) in RPBE. On average rev-vdW-DF2 put the 7 from the gas 0.56 eV (77%) too low, the 5 splittings on the surface 0.29 eV (31%) too low and the 3 recombinations 0.28 eV (22%) too high. In rev-vdW-DF2, 29 differences between them of over 0.2 eV (0.87 on average) were 58% off, and 86% had the right sign. So rev-vdW-DF2 missed our pass mark (0.2 eV and 25%, with differences under 50% off and 85% right in sign). RPBE met it. Trends between faces are barely tested. No measured case had a halogen, a precursor or a large ligand, or was on Mo or a silicide. In all 26 whole reactions that were checked against tabulated enthalpies (of metal halides, carbonyls and RuO₄), all four methods put the way from the gaseous precursor to the film too far uphill, by a mean 1.6 to 1.9 eV a molecule (47% to 57% of the mean size). Their spread doesn't show this error, and how it's shared among the steps is unknown."], "members": [{"member": "Al₃Ta(110)", "rev-vdW-DF2": 1.1, "r²SCAN+rVV10": 1.22, "optB88-vdW": 1.06, "RPBE": 0.81}, {"member": "TaSi₂(10-12)", "rev-vdW-DF2": 0.6, "r²SCAN+rVV10": 0.66, "optB88-vdW": 0.59, "RPBE": 0.54}, {"member": "ε-TaN(10-11)", "rev-vdW-DF2": 0.82, "r²SCAN+rVV10": 0.98, "optB88-vdW": 0.7, "RPBE": 1.01}], "agreement": {"margin": 0.05, "all methods but RPBE": {"on_each_member's_sign": {"agree": 3, "disagree": 0}, "on_each_pair's_order": {"agree": 3, "disagree": 0}}, "all methods": {"on_each_member's_sign": {"agree": 3, "disagree": 0}, "on_each_pair's_order": {"agree": 2, "disagree": 1}}, "r²SCAN+rVV10 against rev-vdW-DF2": {"on_each_member's_sign": {"agree": 3, "disagree": 0}, "on_each_pair's_order": {"agree": 3, "disagree": 0}, "mean_difference": 0.113, "mean_absolute_difference_as_percent_of_the_mean_size": 13.5, "mean_absolute_difference_in_changes_between_members_as_percent_of_their_mean_size": 20.0}, "optB88-vdW against rev-vdW-DF2": {"on_each_member's_sign": {"agree": 3, "disagree": 0}, "on_each_pair's_order": {"agree": 3, "disagree": 0}, "mean_difference": -0.0567, "mean_absolute_difference_as_percent_of_the_mean_size": 6.7, "mean_absolute_difference_in_changes_between_members_as_percent_of_their_mean_size": 22.0}, "RPBE against rev-vdW-DF2": {"on_each_member's_sign": {"agree": 3, "disagree": 0}, "on_each_pair's_order": {"agree": 2, "disagree": 1}, "mean_difference": -0.0533, "mean_absolute_difference_as_percent_of_the_mean_size": 21.4, "mean_absolute_difference_in_changes_between_members_as_percent_of_their_mean_size": 96.0}}}]}